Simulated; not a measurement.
{"formula": "Sb4S3", "space_group": "R-3m", "property": "surface energy and work function", "of": {"face": "(0 0 0 1)", "termination": "S, with Sb at 1.34 Å beneath it as cut"}, "method": {"name": "r²SCAN+rVV10 on a slab", "program": "dft", "known_error": "In our r²SCAN tests, work functions were 0.2 eV too low on average and up to 0.7 (37 faces of 16 crystals), and five elements' mean surface energies within 21% of measurement; compounds' are untested."}, "notes": ["The surface stress is rough: in our test on one face of a metal, it went from 0.8 to 1.9 N/m with the mesh and the thickness.", "Layers, chains or molecules can stay where the learned potential left them, with forces under the limit, so the outer atoms' moves are unsure.", "The cut breaks no bond between nearest neighbours.", "The slab is bare and stoichiometric. A learned potential (PET-OMat) chose its cut and starting positions, from which r²SCAN+rVV10 relaxed it. A reconstruction may have been missed, and no other thickness was tried.", "The values leave out spin–orbit coupling."], "caution": "The crystal's structure or ground state is in some doubt; see the notes after the results.", "values": {"surface_energy_J_per_m2": 0.15, "cleavage_energy_meV_per_A2": 18.7, "work_function_eV": 5.05, "tensile_surface_stress_averaged_over_directions_N_per_m": 0.1, "outer_atoms_move_out_from_slab_middle_A": {"S": 0.0}}, "structure": {"cell": {"a": 4.022, "c": 79.321}, "sites": [["Sb", "6c", 0, 0, 0.0342], ["Sb", "6c", 0, 0, 0.1834], ["Sb", "6c", 0, 0, 0.2554], ["Sb", "6c", 0, 0, 0.4627], ["S", "6c", 0, 0, 0.0954], ["S", "6c", 0, 0, 0.3161], ["S", "6c", 0, 0, 0.3898]], "relaxed_in": "r²SCAN+rVV10", "starting_structure": "a guess, made by putting other elements into another crystal's structure, and relaxing or resizing it with learned potentials", "slab": {"atoms": 14, "thickness_A": 26.4, "surface_cell": {"a": 4.02, "b": 4.02, "gamma": 120.0}}}, "ground_state": {"method": "r²SCAN+rVV10", "program": "dft", "energy_above_hull_meV_per_atom": 77, "magnetic_order": "none"}, "notes_on_the_results": {"notes": ["Another cut of this face gives 0.21 J/m².", "The remaining notes are on the crystal's structure and ground state.", "Learned potentials relaxed some other structures of this formula and put them higher, and DFT didn't calculate them, so one may still be lower."]}, "run_times": {"this_property": ["The learned potential PET-OMat, first guess at the structure, which DFT may not use (14 atoms): 11 s on 4 vCPUs (AMD EPYC).", "The learned potential PET-OMat, screening and relaxations of candidate slabs, 2 runs: 3.2 min (at most 179 atoms, 1 face) and 4.8 min (at most 112 atoms, 14 faces) on 16 vCPUs.", "r²SCAN+rVV10 relaxation in a fixed cell, 2 runs (14 atoms, 81 k-points, cell with vacuum): 9 s (2 steps) and 11 s (5 steps) on 16 vCPUs (AMD EPYC).", "r²SCAN+rVV10 single point, 3 runs (14 atoms): from 9 s (196 k-points, cell with vacuum) to 23 s (588 k-points) on 16 vCPUs (AMD EPYC), summing to 42 s.", "Together these used 2.4 vCPU-hours.", "These runs were for 2 cuts of its faces together."]}}